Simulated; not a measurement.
{"material": "amorphous Sr₀.₇Ga₀.₃O₁.₁₅ on Ge", "family": "amorphous insulators on silicon, germanium and other cubic channels", "design": {"channel": "Ge", "host": "Sr", "guest": "Ga", "share": 0.3, "nitrogen": 0}, "what": "one cell of amorphous Sr₀.₇Ga₀.₃O₁.₁₅", "formula": "Ga14Sr33O54", "method": "Quenched from the melt with the learned potential PET-MAD, which also gave the vibrations, and relaxed with its cell in r²SCAN (our DFT code). The gap with vibrations is from one snapshot, so its difference from the gap at rest is noisy. A gap is at Γ. It passes over one filled level for every 20 anions, and up to as many empty ones that are spread over fewer than ten atoms. Our DFT code is version 0.2.0, and VASP is version 6.6.1, in our patched build r10. PET-MAD gives forces in two ways, as the gradient of its energy and by a quicker direct prediction, which needn't agree with it. This cell was quenched with the gradient, and the glasses in the method's own check against measurements with the direct forces. The optical permittivity is from r²SCAN in VASP.", "check_against_measurements": {"summary": "This method failed its check, against internal photoemission from one group on 12 channels and photoemission from seven groups on silicon. Between channels, a change in the insulator's conduction edge over the channel's valence edge was 0.68 eV off (root mean square), where 0.5 was allowed and predicting no change gives 0.70. A change of insulator was 0.69 eV off for electrons, against 0.64, and 0.87 for holes, against 0.92. Without silica, both were about twice as far off as predicting no change. Against internal photoemission, the conduction edges of insulators other than silica lay 0.5 eV too low on silicon, on average, and 0.5 eV too high on germanium. Barriers for holes were 0.7 eV too high on average, and Al₂O₃'s and HfO₂'s on silicon 0.9 to 2.3 eV too high. Nine of the alloy channels weren't compared, SiGe among them. The channel's gap, which the barrier for electrons subtracts, is unchecked, as are the density, the permittivity and the bonds.", "properties": {}}, "caveats": ["By our own rule, a cell is partly crystallised if its cations' strongest Bragg peak is over half a perfect crystal's. Glassy ones have 0.15 to 0.4 of it, and some lie between.", "The hybrid's gaps of these glasses can miss those of real films by about 2 eV either way. Silica's is 9.9 eV against a measured 8.9 (Afanas'ev and Stesmans, 2000)."], "quench_ps": 14.1, "partly_crystallised": false, "density_g_cm3": 4.584, "optical_permittivity_zz": 3.236, "gap_ev": {"r2scan": 2.999, "hse06": 3.966, "dielectric_dependent_pbe0": 5.208, "dielectric_dependent_pbe0_with_vibrations": 5.091}, "cations": {"Ga": {"anions_around": 4.0, "median_bond_angstrom": 1.86}, "Sr": {"anions_around": 5.818, "median_bond_angstrom": 2.546}}, "largest_force_left_ev_angstrom": 0.047, "structure_from_learned_potential": {"lattice_angstrom": [[11.935, 0.0, 0.0], [0.0, 11.935, 0.0], [0.0, 0.0, 11.935]], "sites_fractional": [["O", 0.0858, 0.0403, 0.831], ["O", 0.7238, 0.6895, 0.5276], ["Sr", 0.3443, 0.4736, 0.3037], ["O", 0.7608, 0.3813, 0.1057], ["Sr", 0.3623, 0.5914, 0.5411], ["Sr", 0.7717, 0.8948, 0.5473], ["O", 0.438, 0.3215, 0.4255], ["Sr", 0.8523, 0.6305, 0.1209], ["O", 0.4864, 0.7369, 0.9368], ["O", 0.1008, 0.3008, 0.688], ["Ga", 0.0272, 0.6653, 0.8774], ["O", 0.5379, 0.2234, 0.9098], ["Sr", 0.5074, 0.8706, 0.0816], ["Sr", 0.5146, 0.1648, 0.5494], ["O", 0.8477, 0.228, 0.8067], ["Ga", 0.4475, 0.2543, 0.284], ["Ga", 0.7907, 0.3166, 0.681], ["Sr", 0.6837, 0.1036, 0.7806], ["O", 0.6704, 0.0433, 0.4759], ["Sr", 0.76, 0.8348, 0.8979], ["Sr", 0.6068, 0.5324, 0.1708], ["Sr", 0.273, 0.1096, 0.7473], ["Sr", 0.7194, 0.4091, 0.917], ["Ga", 0.232, 0.3813, 0.6895], ["O", 0.6422, 0.2766, 0.6644], ["O", 0.9898, 0.5645, 0.9823], ["O", 0.2855, 0.5646, 0.1282], ["O", 0.1602, 0.7813, 0.6046], ["O", 0.3686, 0.999, 0.8962], ["O", 0.4605, 0.0896, 0.1057], ["Sr", 0.66, 0.1716, 0.1281], ["O", 0.8416, 0.7913, 0.3325], ["O", 0.3355, 0.6595, 0.7282], ["Ga", 0.895, 0.3264, 0.1531], ["O", 0.2146, 0.4476, 0.5412], ["O", 0.6256, 0.7472, 0.1951], ["O", 0.9456, 0.9902, 0.5132], ["O", 0.6423, 0.703, 0.7592], ["O", 0.8259, 0.4498, 0.7482], ["O", 0.5814, 0.1801, 0.314], ["Sr", 0.4982, 0.7518, 0.3538], ["Sr", 0.0961, 0.4975, 0.1301], ["Ga", 0.7448, 0.8419, 0.2155], ["Ga", 0.4863, 0.0804, 0.9531], ["O", 0.5213, 0.4919, 0.9172], ["O", 0.3477, 0.2753, 0.6567], ["O", 0.8695, 0.1753, 0.1863], ["Sr", 0.3274, 0.6093, 0.9255], ["O", 0.2931, 0.223, 0.2684], ["Sr", 0.2001, 0.9221, 0.9668], ["Sr", 0.0928, 0.7284, 0.4208], ["O", 0.3082, 0.8257, 0.1342], ["O", 0.5455, 0.5228, 0.6072], ["Sr", 0.9837, 0.1483, 0.6627], ["Sr", 0.0169, 0.8978, 0.7122], ["O", 0.088, 0.6971, 0.207], ["O", 0.7166, 0.613, 0.9775], ["O", 0.922, 0.7549, 0.818], ["Sr", 0.8623, 0.6233, 0.6742], ["Ga", 0.8142, 0.6495, 0.4018], ["O", 0.4492, 0.9611, 0.3569], ["O", 0.1808, 0.0577, 0.5742], ["Sr", 0.3995, 0.3363, 0.0039], ["Ga", 0.5872, 0.0264, 0.3468], ["O", 0.4833, 0.3628, 0.179], ["O", 0.6828, 0.9821, 0.2329], ["Sr", 0.4892, 0.3864, 0.7422], ["O", 0.1485, 0.9323, 0.3604], ["Ga", 0.1864, 0.6844, 0.7193], ["Sr", 0.3193, 0.9082, 0.5191], ["O", 0.8423, 0.8384, 0.0943], ["Sr", 0.008, 0.8885, 0.2068], ["O", 0.9408, 0.6056, 0.4804], ["O", 0.8584, 0.2854, 0.5468], ["Sr", 0.0041, 0.4083, 0.4748], ["Sr", 0.9679, 0.1193, 0.9731], ["O", 0.1052, 0.0323, 0.1064], ["O", 0.7597, 0.5465, 0.3063], ["Sr", 0.839, 0.1463, 0.3947], ["O", 0.0536, 0.1803, 0.4105], ["Sr", 0.301, 0.0148, 0.2233], ["O", 0.6139, 0.9876, 0.9347], ["O", 0.0703, 0.5806, 0.7463], ["O", 0.0128, 0.3115, 0.0406], ["O", 0.4272, 0.0159, 0.6487], ["O", 0.2748, 0.4163, 0.8376], ["Sr", 0.621, 0.4333, 0.4443], ["Ga", 0.5895, 0.6329, 0.8948], ["Sr", 0.0154, 0.3985, 0.8448], ["Ga", 0.0832, 0.0329, 0.4568], ["O", 0.1621, 0.7455, 0.8708], ["Ga", 0.2465, 0.7025, 0.2022], ["Sr", 0.2472, 0.2464, 0.4814], ["O", 0.8123, 0.9576, 0.7344], ["O", 0.9899, 0.3885, 0.2635], ["O", 0.4879, 0.765, 0.5605], ["Sr", 0.0931, 0.2038, 0.2155], ["Ga", 0.5947, 0.6666, 0.6139], ["O", 0.288, 0.6821, 0.3544], ["Sr", 0.4614, 0.8486, 0.7621], ["O", 0.5056, 0.5578, 0.3508]]}, "structure_after_r2scan": {"lattice_angstrom": [[11.813, -0.465, -0.09], [-0.465, 12.351, 0.211], [-0.09, 0.211, 11.768]], "sites_fractional": [["O", 0.0848, 0.0362, 0.8278], ["O", 0.7295, 0.6774, 0.5254], ["Sr", 0.3401, 0.469, 0.3104], ["O", 0.7672, 0.3099, 0.0821], ["Sr", 0.3562, 0.6016, 0.5471], ["Sr", 0.7535, 0.8932, 0.524], ["O", 0.459, 0.3197, 0.4239], ["Sr", 0.873, 0.6737, 0.1319], ["O", 0.4943, 0.7203, 0.9301], ["O", 0.0955, 0.3186, 0.6719], ["Ga", 0.0198, 0.6572, 0.8856], ["O", 0.4566, 0.2029, 0.8862], ["Sr", 0.4872, 0.8601, 0.0614], ["Sr", 0.5147, 0.1739, 0.5575], ["O", 0.864, 0.2075, 0.7947], ["Ga", 0.4697, 0.2644, 0.2804], ["Ga", 0.8015, 0.3091, 0.6888], ["Sr", 0.6891, 0.0827, 0.7472], ["O", 0.6667, 0.0636, 0.5007], ["Sr", 0.7566, 0.8305, 0.8961], ["Sr", 0.5867, 0.5694, 0.17], ["Sr", 0.288, 0.1017, 0.7607], ["Sr", 0.761, 0.4478, 0.9441], ["Ga", 0.2426, 0.3745, 0.6746], ["O", 0.6478, 0.2738, 0.676], ["O", 0.9617, 0.5507, 0.9831], ["O", 0.2731, 0.5675, 0.1331], ["O", 0.134, 0.7939, 0.6082], ["O", 0.3637, 0.9608, 0.9026], ["O", 0.4761, 0.0615, 0.1015], ["Sr", 0.6795, 0.1251, 0.1186], ["O", 0.8456, 0.7894, 0.3276], ["O", 0.3253, 0.691, 0.7209], ["Ga", 0.9046, 0.2929, 0.1441], ["O", 0.2354, 0.4368, 0.5195], ["O", 0.6036, 0.7706, 0.2017], ["O", 0.9385, 0.994, 0.5053], ["O", 0.6622, 0.6815, 0.7627], ["O", 0.8379, 0.4402, 0.7544], ["O", 0.5919, 0.1778, 0.298], ["Sr", 0.4727, 0.7675, 0.3542], ["Sr", 0.0761, 0.4954, 0.1363], ["Ga", 0.7353, 0.8499, 0.225], ["Ga", 0.4764, 0.067, 0.9443], ["O", 0.5343, 0.4818, 0.9226], ["O", 0.3464, 0.2705, 0.6541], ["O", 0.8979, 0.1417, 0.1811], ["Sr", 0.3225, 0.6021, 0.9147], ["O", 0.3144, 0.2188, 0.2588], ["Sr", 0.1813, 0.9083, 0.9765], ["Sr", 0.0805, 0.7443, 0.4086], ["O", 0.3043, 0.8236, 0.1465], ["O", 0.5325, 0.5263, 0.6139], ["Sr", 0.9963, 0.1535, 0.6531], ["Sr", 0.9984, 0.9028, 0.7059], ["O", 0.0741, 0.6883, 0.1993], ["O", 0.7156, 0.6298, 0.0013], ["O", 0.9238, 0.754, 0.8328], ["Sr", 0.8658, 0.6187, 0.675], ["Ga", 0.8155, 0.6492, 0.3984], ["O", 0.4463, 0.9695, 0.3734], ["O", 0.1846, 0.0623, 0.5775], ["Sr", 0.3996, 0.3354, 0.0081], ["Ga", 0.5878, 0.0378, 0.3652], ["O", 0.4846, 0.3847, 0.1837], ["O", 0.7078, 0.9813, 0.2874], ["Sr", 0.5003, 0.375, 0.7495], ["O", 0.1447, 0.9425, 0.362], ["Ga", 0.1745, 0.7036, 0.7241], ["Sr", 0.3084, 0.9182, 0.5294], ["O", 0.8288, 0.8688, 0.0992], ["Sr", 0.9732, 0.9592, 0.2263], ["O", 0.9402, 0.5994, 0.4745], ["O", 0.8646, 0.2863, 0.5493], ["Sr", 0.0137, 0.4128, 0.4785], ["Sr", 0.9764, 0.1214, 0.9618], ["O", 0.1171, 0.0408, 0.1058], ["O", 0.7544, 0.5631, 0.2887], ["Sr", 0.8406, 0.1611, 0.3957], ["O", 0.0633, 0.177, 0.4062], ["Sr", 0.3078, 0.0141, 0.2207], ["O", 0.6124, 0.996, 0.9203], ["O", 0.0638, 0.5873, 0.7504], ["O", 0.0297, 0.3085, 0.0375], ["O", 0.4313, 0.0154, 0.6575], ["O", 0.2791, 0.4263, 0.819], ["Sr", 0.6163, 0.4585, 0.446], ["Ga", 0.5959, 0.6228, 0.8972], ["Sr", 0.0314, 0.3997, 0.8376], ["Ga", 0.0841, 0.0354, 0.4585], ["O", 0.1631, 0.7314, 0.8872], ["Ga", 0.2336, 0.697, 0.2036], ["Sr", 0.2588, 0.2406, 0.4722], ["O", 0.7956, 0.9327, 0.7192], ["O", 0.9804, 0.3624, 0.2651], ["O", 0.5133, 0.7716, 0.563], ["Sr", 0.1152, 0.2082, 0.209], ["Ga", 0.6005, 0.6636, 0.617], ["O", 0.2697, 0.6832, 0.3617], ["Sr", 0.4682, 0.8484, 0.7594], ["O", 0.4932, 0.5771, 0.359]]}, "run_times": ["r²SCAN and HSE06 on the channel's crystal in our DFT code (8 atoms): 44 s on 16 vCPUs (Intel Xeon).", "melt and quench of the insulator on the channel with PET-MAD, 10 runs (233 atoms): 810 to 2,174 s each on 16 vCPUs (AMD EPYC).", "r²SCAN relaxation of the stack in our DFT code, 10 runs (233 atoms): 256 to 824 s each on 16 vCPUs (AMD EPYC, Intel Xeon).", "melt, quench and vibrations of the glass with PET-MAD, on its energy's gradient, 6 runs (101 atoms): 3,035 to 3,146 s each on 4 vCPUs (AMD EPYC).", "r²SCAN relaxation of the glass in our DFT code, 6 runs (101 atoms): 178 to 667 s each on 16 vCPUs (AMD EPYC, Intel Xeon).", "levels of the glass in our DFT code, once with HSE06 and twice with dielectric-dependent PBE0, 6 runs (101 atoms): 271 to 488 s each on 16 vCPUs (AMD EPYC)."]}